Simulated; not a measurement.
{"formula": "Hf2NbMn8Al", "space_group": "P3m1", "property": "Bader charges", "method": {"name": "r²SCAN, with Bader's analysis of the density", "program": "our DFT code", "known_error": "In our tests on over 100 crystals, our DFT code's and VASP's mean charges of an element differed by 0.01 e in the median, and by about 0.3 e at most, in perchlorates, where our DFT code's match a calculation with all the electrons."}, "notes": ["Sites are numbered by element in the order of the structure's list, and are given only where an element's atoms differ by 0.05 e or more.", "A Bader charge is not an oxidation state: in a salt it's usually smaller, and in an alloy it also counts how the atoms share the space.", "Our own script averages the atoms' charges, and gives any maximum of the density on a bond between two like atoms of a non-metal or metalloid to those atoms.", "Electrons between the atoms, as in an electride, count as an atom's unless the density has a maximum there.", "The values leave out spin–orbit coupling.", "The remaining notes are on the crystal's structure and ground state.", "r²SCAN can give a metal moments that are too large, or that the real one lacks, and can choose the wrong order.", "r²SCAN's large moments on Mn made several metals' volumes over 5% too large in our tests."], "caution": "The crystal's structure or ground state is in some doubt; see the notes after the results.", "structure": {"cell": {"a": 5.06, "c": 8.081}, "sites": [["Hf", "1a", 0, 0, 0], ["Hf", "1b", "1/3", "2/3", 0.4928], ["Nb", "1a", 0, 0, 0.638], ["Mn", "1c", "2/3", "1/3", 0.0674], ["Mn", "1c", "2/3", "1/3", 0.5684], ["Mn", "3d", 0.4953, 0.5047, 0.8158], ["Mn", "3d", 0.8385, 0.1615, 0.3157], ["Al", "1b", "1/3", "2/3", 0.1261]], "relaxed_in": "r²SCAN", "starting_structure": "a calculated one, made by putting other elements into a structure from the Materials Project or the Crystallography Open Database and relaxing it with the learned potential PET-OMat"}, "values": {"mean_charges_e": {"Hf": 1.25, "Nb": 0.52, "Mn": -0.43, "Al": 0.41}, "charges_of_unlike_sites_e": {"Mn1": -0.45, "Mn2": -0.41, "Mn3": -0.43, "Mn4": -0.43}, "mean_basin_volumes_Å3": {"Hf": 14.9, "Nb": 17.0, "Mn": 14.8, "Al": 14.2}}, "ground_state": {"method": "r²SCAN", "program": "our DFT code", "energy_above_hull_meV_per_atom": 35, "magnetic_order": "antiferromagnetic"}, "notes_on_the_results": {"notes": ["The remaining notes are on the crystal's structure and ground state.", "In its magnetic order, a distortion strains the crystal by up to 1.4% and shifts atoms by up to 0.07 Å, which is averaged out in the structure that is given."]}, "run_times": {"this_property": ["Our DFT code, r²SCAN single point with Bader charges (24 atoms, 240 k-points, spin-polarised): 2.9 min on 16 vCPUs (AMD EPYC)."]}}